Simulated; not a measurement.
{"material": "amorphous SiO₂/largely crystalline HfO₂ with an oxide layer of 50% Cs and 50% Hg", "family": "dipole layers between amorphous silica and largely crystalline hafnia", "design": {"dopant": "Hg", "codopant": "Cs", "share": 50}, "added_cations_1e14_per_cm2": {"Cs": 3.63, "Hg": 3.63}, "method": "Learned potentials made this structure. NEP89 quenched the two films, and PET-MAD relaxed them, and then, with every mass set to 25 u, melted the middle of the stack at 5000 K, held it at 3200 K for 4.5 ps, cooled it to 1400 K in 9 ps and then to 100 K, and relaxed it. r²SCAN at 500 eV (PAW, Γ point, dipole correction) then relaxed it for up to 12 steps, towards 0.12 eV/Å. Atoms tagged 0 stayed where the potentials put them, and those tagged 2 moved as one body. The undoped stacks' and crystalline oxides' values were calculated beforehand in the DFT code, with the same PAW files. A threshold shift is the vacuum step of a blank, which is the same stack with a layer of HfO₂, less this stack's.", "check_against_measurements": "This method missed its check: for six elements, differences between mean shifts were 0.32 V off, where 0.25 was allowed and predicting no change gives 0.44. That supports a large change's direction, and not its size. The other quantities are unchecked. No measured shift was compared for Cs. No measured shift was compared for Hg.", "limits": "There is no silicon channel, gate metal or fixed charge, and the layer was put at the interface by hand. The potentials have no explicit long-range electrostatics. PET-MAD's energies favour large dipoles more than r²SCAN's do, so it probably exaggerates differences between layers. The slab's free faces can set its gap. The melt's height is fixed by an assumed volume for each oxide, which the added thickness mostly repeats.", "note": "This is one small glass. Its step scatters from glass to glass by 0.6 to 1.2 V, depending on the layer, so only the mean of many is a prediction. A state's shares are as the DFT code divides it among the atoms, and another division would give other shares.", "zero_of_the_shifts": "The blank only adds HfO₂ to HfO₂, which should shift nothing, yet its vacuum step lies 0.26 ± 0.05 V from that of the stack with no layer, for an unknown cause. So the zero of these shifts is unsure by about that much, and those from the blank were mostly more negative than the measured ones.", "threshold_shift_of_all_cells_V": {"mean": -1.656, "standard_error": 0.107, "cells": 99, "mean_from_the_stack_with_no_layer": -1.392}, "r2SCAN": {"vacuum_step_hafnia_less_silica_eV": 0.065, "slab_gap_eV": 2.542, "highest_filled_state_shares": {"O": 0.91, "Si": 0.0, "Hf": 0.05, "Cs": 0.01, "Hg": 0.02}, "lowest_empty_state_shares": {"O": 0.53, "Si": 0.06, "Hf": 0.02, "Cs": 0.02, "Hg": 0.37}, "threshold_shift_V": -1.76, "largest_force_left_eV_per_angstrom": 0.176, "dopants": {"Cs": {"effective_coordination_number": 4.82, "oxygen_bond_angstrom": 3.02, "share_of_its_oxygens_on_Si": 0.24, "share_of_its_oxygens_on_Hf": 0.82}, "Hg": {"effective_coordination_number": 2.65, "oxygen_bond_angstrom": 2.072, "share_of_its_oxygens_on_Si": 0.56, "share_of_its_oxygens_on_Hf": 0.56}}, "Si_O_Si_bridges": 45, "oxygens_on_one_Si": 6, "O_O_bonds": 0}, "structure_from_the_learned_potentials": {"cell_angstrom": [10.5, 10.5, 30.0], "elements": "O O O O O Si Si O O O O O O O Si O O Si O O O Si Si Si Si O O Si O O O Si O Si O O O O O O O Si O O O Si O Si O O Si Si O O Si O Si O O Si Si O O O Si O Si O O Si O Si O O O O Hf Hf O Hf Hf O O O O O O O O Hf O O Hf Hf O Hf O Hf Hf O O O Hf O Hf Hf O Hf O Hf O O O O Hf O Hf Hf O Hf O Hf O Hf O O O O O O O O O O O O O O O Hf Hf Hf O O O Cs Cs Hg O Hg Hg Cs O O Hg Cs O O", "tags": "00010000110000011110000101110100111110010010011010111110110100111001111021121221221111122221212221111121122211212212122211121112221211222121211211111111111111", "positions_angstrom": [[8.595, 2.858, 5.353], [7.49, 2.323, 7.664], [4.572, 2.184, 7.948], [3.774, 6.72, 12.491], [8.938, 7.068, 8.605], [7.246, 3.088, 6.255], [4.482, 1.883, 6.359], [7.182, 4.684, 6.537], [7.866, 2.327, 12.538], [4.482, 0.402, 9.771], [0.291, 10.341, 8.018], [3.583, 8.041, 5.902], [9.866, 8.601, 6.312], [5.073, 6.066, 6.466], [10.054, 2.414, 5.956], [10.322, 4.1, 11.499], [1.651, 5.31, 13.22], [5.018, 1.892, 9.461], [4.357, 3.095, 10.341], [5.875, 2.416, 5.675], [7.478, 7.368, 6.503], [3.532, 6.531, 6.506], [8.811, 2.454, 8.586], [4.209, 8.208, 12.057], [6.568, 6.095, 7.04], [8.882, 3.842, 9.352], [2.122, 10.074, 10.496], [4.882, 3.335, 11.872], [2.935, 6.519, 8.026], [2.87, 5.304, 10.498], [10.207, 0.818, 5.618], [3.209, 9.513, 6.489], [6.21, 4.258, 12.157], [10.042, 8.768, 11.857], [0.496, 9.896, 12.578], [3.685, 4.049, 12.65], [9.071, 1.168, 9.539], [2.65, 5.409, 5.692], [6.499, 6.269, 8.661], [6.548, 1.913, 10.084], [4.184, 0.282, 6.114], [2.167, 3.931, 6.233], [0.666, 5.466, 9.343], [8.343, 9.506, 8.13], [10.048, 2.59, 7.566], [7.742, 6.738, 9.647], [5.344, 1.839, 12.383], [9.527, 10.202, 9.028], [8.639, 5.846, 10.668], [0.786, 3.398, 5.53], [2.876, 5.398, 12.164], [2.025, 10.257, 12.128], [9.797, 9.301, 10.339], [4.124, 8.422, 10.447], [9.884, 4.853, 10.137], [2.064, 4.099, 7.867], [3.447, 9.671, 9.634], [2.318, 1.266, 12.609], [1.741, 9.798, 5.894], [7.264, 3.694, 13.308], [8.673, 8.107, 7.336], [3.147, 9.31, 8.092], [0.281, 7.365, 11.999], [5.735, 8.418, 12.633], [7.117, 8.827, 11.854], [3.262, 2.797, 5.828], [2.335, 5.307, 8.938], [7.12, 7.968, 10.493], [7.061, 10.413, 11.631], [6.786, 1.471, 11.652], [8.553, 8.64, 12.607], [0.245, 10.005, 6.428], [3.973, 2.719, 24.58], [5.156, 9.723, 20.933], [8.348, 4.737, 13.916], [1.531, 2.718, 24.64], [9.305, 1.103, 20.397], [2.68, 4.467, 24.215], [9.181, 7.967, 22.626], [3.727, 7.979, 20.548], [0.092, 6.217, 23.116], [9.221, 9.722, 24.576], [5.099, 0.989, 18.891], [2.806, 6.236, 20.152], [5.315, 4.456, 19.19], [1.386, 6.215, 16.43], [2.654, 9.618, 20.395], [9.221, 2.722, 24.579], [6.779, 2.719, 24.633], [2.679, 0.967, 24.214], [6.46, 0.97, 22.815], [6.404, 5.937, 17.186], [7.926, 4.469, 24.207], [3.823, 4.57, 20.55], [1.531, 9.716, 24.639], [0.094, 2.719, 23.11], [9.183, 0.976, 22.622], [1.292, 2.621, 18.562], [3.608, 0.956, 20.307], [7.406, 8.162, 19.695], [1.756, 2.971, 16.652], [10.248, 1.362, 18.666], [2.68, 7.966, 24.216], [2.538, 1.08, 18.623], [10.3, 5.835, 17.399], [5.342, 6.22, 23.106], [6.456, 4.47, 22.816], [7.927, 7.968, 24.208], [4.901, 7.962, 18.854], [6.406, 2.587, 19.316], [3.933, 0.97, 22.628], [8.125, 5.689, 19.667], [6.78, 6.22, 24.632], [3.973, 9.722, 24.586], [9.292, 7.825, 20.334], [3.931, 7.973, 22.629], [6.191, 9.706, 19.092], [7.93, 0.97, 24.206], [1.208, 0.968, 22.824], [0.095, 9.717, 23.109], [10.331, 6.242, 21.069], [9.496, 4.447, 20.49], [5.089, 2.632, 20.991], [5.342, 2.719, 23.107], [5.255, 6.304, 21.012], [0.02, 2.684, 21.013], [0.269, 4.474, 18.915], [1.206, 4.47, 22.829], [1.533, 6.217, 24.647], [3.976, 6.22, 24.583], [9.996, 9.684, 20.823], [6.781, 9.72, 24.634], [6.6, 9.68, 17.083], [2.633, 3.033, 20.134], [9.178, 4.475, 22.624], [3.929, 4.473, 22.626], [9.221, 6.218, 24.587], [9.393, 4.139, 16.614], [1.208, 7.964, 22.827], [7.543, 4.557, 16.207], [5.342, 9.72, 23.11], [6.289, 6.31, 19.171], [7.552, 0.628, 19.554], [6.458, 7.97, 22.817], [8.778, 6.497, 16.072], [4.075, 7.085, 15.81], [8.904, 1.19, 16.049], [9.714, 6.038, 13.151], [6.554, 3.388, 14.731], [1.042, 2.646, 11.985], [1.629, 4.266, 15.085], [1.484, 9.265, 17.664], [3.186, 9.276, 12.766], [10.042, 7.508, 18.549], [7.748, 8.134, 16.554], [4.45, 1.578, 15.978], [8.076, 2.96, 20.337], [6.926, 3.086, 17.463]]}, "structure_after_r2SCAN": {"cell_angstrom": [10.5, 10.5, 30.0], "elements": "O O O O O Si Si O O O O O O O Si O O Si O O O Si Si Si Si O O Si O O O Si O Si O O O O O O O Si O O O Si O Si O O Si Si O O Si O Si O O Si Si O O O Si O Si O O Si O Si O O O O Hf Hf O Hf Hf O O O O O O O O Hf O O Hf Hf O Hf O Hf Hf O O O Hf O Hf Hf O Hf O Hf O O O O Hf O Hf Hf O Hf O Hf O Hf O O O O O O O O O O O O O O O Hf Hf Hf O O O Cs Cs Hg O Hg Hg Cs O O Hg Cs O O", "tags": "00010000110000011110000101110100111110010010011010111110110100111001111021121221221111122221212221111121122211212212122211121112221211222121211211111111111111", "positions_angstrom": [[8.595, 2.858, 5.353], [7.49, 2.323, 7.664], [4.572, 2.184, 7.948], [3.819, 6.718, 12.438], [8.938, 7.068, 8.605], [7.246, 3.088, 6.255], [4.482, 1.883, 6.359], [7.182, 4.684, 6.537], [8.053, 2.284, 12.273], [4.458, 0.38, 9.768], [0.291, 10.341, 8.018], [3.583, 8.041, 5.902], [9.866, 8.601, 6.312], [5.073, 6.066, 6.466], [10.054, 2.414, 5.956], [10.336, 4.071, 11.486], [1.76, 5.118, 13.037], [5.026, 1.843, 9.442], [4.408, 3.056, 10.32], [5.875, 2.416, 5.675], [7.478, 7.368, 6.503], [3.532, 6.531, 6.506], [8.811, 2.454, 8.586], [4.258, 8.211, 12.04], [6.568, 6.095, 7.04], [8.894, 3.852, 9.338], [2.115, 10.025, 10.498], [5.051, 3.324, 11.794], [2.935, 6.519, 8.026], [2.981, 5.259, 10.43], [10.207, 0.818, 5.618], [3.209, 9.513, 6.489], [6.407, 4.224, 11.886], [10.108, 8.691, 11.796], [0.536, 9.795, 12.605], [3.935, 4.101, 12.62], [9.086, 1.17, 9.529], [2.65, 5.409, 5.692], [6.499, 6.269, 8.661], [6.576, 1.805, 9.978], [4.184, 0.282, 6.114], [2.167, 3.931, 6.233], [0.691, 5.465, 9.364], [8.343, 9.506, 8.13], [10.048, 2.59, 7.566], [7.753, 6.711, 9.651], [5.492, 1.826, 12.315], [9.527, 10.202, 9.028], [8.658, 5.847, 10.672], [0.786, 3.398, 5.53], [3.021, 5.353, 12.075], [2.044, 10.214, 12.129], [9.805, 9.323, 10.332], [4.154, 8.41, 10.431], [9.894, 4.858, 10.162], [2.064, 4.099, 7.867], [3.442, 9.644, 9.638], [2.308, 1.231, 12.597], [1.741, 9.798, 5.894], [7.502, 3.688, 13.016], [8.673, 8.107, 7.336], [3.147, 9.31, 8.092], [0.401, 7.32, 11.744], [5.786, 8.406, 12.619], [7.186, 8.774, 11.844], [3.262, 2.797, 5.828], [2.335, 5.307, 8.938], [7.128, 7.945, 10.472], [7.155, 10.354, 11.6], [6.897, 1.411, 11.539], [8.628, 8.536, 12.574], [0.245, 10.005, 6.428], [4.814, 2.467, 24.024], [5.976, 9.471, 20.383], [8.595, 4.703, 13.582], [2.372, 2.467, 24.085], [10.082, 0.845, 19.867], [3.521, 4.216, 23.659], [10.021, 7.716, 22.07], [4.542, 7.706, 20.002], [0.933, 5.965, 22.56], [10.062, 9.471, 24.02], [5.889, 0.725, 18.369], [3.646, 5.958, 19.606], [6.156, 4.2, 18.624], [2.06, 5.968, 16.01], [3.472, 9.326, 19.862], [10.061, 2.47, 24.023], [7.62, 2.468, 24.078], [3.52, 0.716, 23.658], [7.301, 0.718, 22.259], [7.219, 5.782, 16.665], [8.767, 4.218, 23.652], [4.674, 4.3, 20.001], [2.372, 9.464, 24.083], [0.935, 2.468, 22.554], [10.024, 0.724, 22.067], [2.046, 2.32, 18.19], [4.422, 0.676, 19.804], [8.228, 7.907, 19.17], [2.466, 2.581, 16.248], [11.009, 1.052, 18.134], [3.52, 7.715, 23.66], [3.299, 0.791, 18.166], [10.986, 5.638, 16.985], [6.183, 5.968, 22.55], [7.297, 4.218, 22.261], [8.768, 7.717, 23.652], [5.737, 7.694, 18.316], [7.213, 2.298, 18.79], [4.773, 0.718, 22.073], [9.003, 5.394, 18.932], [7.621, 5.969, 24.076], [4.814, 9.47, 24.03], [10.124, 7.632, 19.814], [4.772, 7.722, 22.073], [6.982, 9.445, 18.558], [8.77, 0.718, 23.65], [2.049, 0.717, 22.269], [0.936, 9.466, 22.554], [11.11, 5.997, 20.503], [10.282, 4.196, 19.946], [5.933, 2.387, 20.446], [6.183, 2.468, 22.551], [6.105, 6.035, 20.462], [0.862, 2.428, 20.4], [1.042, 4.206, 18.362], [2.047, 4.219, 22.273], [2.374, 5.966, 24.091], [4.816, 5.968, 24.027], [10.834, 9.456, 20.3], [7.622, 9.469, 24.078], [7.28, 9.525, 16.52], [3.48, 2.759, 19.659], [10.018, 4.224, 22.068], [4.77, 4.222, 22.07], [10.062, 5.967, 24.032], [10.107, 4.034, 15.974], [2.049, 7.712, 22.271], [8.168, 4.305, 15.731], [6.182, 9.469, 22.555], [7.134, 6.07, 18.655], [8.356, 0.362, 18.989], [7.299, 7.719, 22.261], [9.57, 6.453, 15.514], [4.757, 6.551, 15.494], [9.676, 0.976, 15.57], [10.252, 6.236, 13.467], [6.788, 3.343, 14.426], [1.05, 2.614, 11.927], [2.045, 3.924, 14.809], [2.23, 9.097, 16.973], [3.244, 9.277, 12.759], [10.826, 7.388, 18.009], [8.434, 8.025, 15.966], [5.056, 1.216, 15.526], [8.873, 2.69, 19.833], [7.752, 2.771, 16.935]]}, "run_times": ["melt and quench of 2 cells with the learned potential PET-MAD, 64 runs (158 atoms): 2,548 to 8,130 s each on 4 vCPUs (AMD EPYC, Intel Xeon).", "r²SCAN relaxation, 119 runs (158 atoms): 164 to 1,508 s each on 16 vCPUs (AMD EPYC, Intel Xeon).", "HSE06 single point, 3 runs (158 atoms): 474 to 675 s each on 16 vCPUs (AMD EPYC)."]}